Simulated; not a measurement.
{"fragment": "Al(C2H5)3", "formula": "AlC6H15", "covered_by": "I*, 7 in the cell, or 5.0 a nm²", "face": "Al₃Ta(110)", "about": "Part of a network of reactions for the thermal atomic layer deposition of Al3Ta on itself. The slab was cut from the crystal at rev-vdW-DF2's lattice (a = 3.846, c = 8.550 Å), and is 8.1 Å thick, with its lowest 57% of atoms held and Al outermost. In rev-vdW-DF2 it had the lowest surface energy of 23 endings of 9 low-index faces that aren't polar, each in its smallest cell, at chemical potentials midway between those of the film's equilibria with its two neighbouring solids. In rev-vdW-DF2's tests of this slab with Cl, CO and an adatom, a finer k-mesh than the energies' moved an energy of adsorption by up to 0.01 eV (0.7%), a wider cell (where the site was the same) by 0.01 eV (0.6%), and more held layers by 0.04 eV (2.3%), where the percentages are of those energies' mean size.", "method": "Plane-wave PAW DFT in our DFT code. rev-vdW-DF2 made the structures and vibrations, from starts that learned potentials proposed, and r²SCAN+rVV10, optB88-vdW and RPBE are single points on those structures. optB88-vdW is close kin to rev-vdW-DF2, so their agreement shows little. RPBE has no dispersion, so it binds large fragments too weakly, to the slab and to each other. A star marks what is adsorbed. Energies are electronic, with no zero-point energy unless they say so. PET-MAD ran with D3 dispersion. The slab is Al66Ta18, with its lowest 48 atoms held, in a cell of 1.40 nm² by 27.5 Å, with a dipole correction. Its k-mesh is 2×2 shifted for structures and 3×3 for energies, which are extrapolated from a Gaussian smearing of 0.2 eV. Each energy had a search for lower electronic states. rev-vdW-DF2's also tested for a magnet, and the other methods have spin only where it found one. In a bond or a structure the slab's atoms are marked (s) and the layer's (l), and z is from the slab's highest atom under the layer alone. Atoms count as bonded within 1.22 times the sum of their covalent radii plus 0.1 Å, and hollows of different stacking aren't told apart. Wavenumbers are with the slab held still, so by the reduced mass the stretch of a bond to one of its atoms is too low, by up to about half where that atom is much the lighter. The layer is held still too, so the stretch of a heavy atom's bond to one of its light atoms can be several times too low. The layer's copies are spectators, and whatever the equation names is added to them. Every structure has that same count, which stay whole on the slab but are arranged anew, and its energy is taken against the layer alone, as its own search arranged it, which needn't be the lowest way. What is added can squeeze the spectators into the rest of a small cell, which can cost more than on a wide face at this coverage. Only a metal atom that is added, bare or in a complex, may bond to spectators, and not if one of its ligands is their like. Any other bond to one counts as another species, and so as another step. Whether such a layer would form, or last at a process's temperature, isn't tested here.", "the_layer_alone_in_rev-vdW-DF2": {"copies_by_their_bonds": {"I to 2 Al": 4, "I to 1 Al": 2, "I to 2 Al and 1 Ta": 1}}, "known_errors": ["Against 9 binding energies of H, O and small molecules on Ru, Rh and Ir, derived from measurements, the mean absolute error was 0.33 eV (29% of the mean size) in rev-vdW-DF2, 0.49 (43%) in r²SCAN+rVV10, 0.33 (29%) in optB88-vdW and 0.29 (25%) in RPBE. In rev-vdW-DF2, all of them were too strong. RPBE's error is mostly that of NH₃ and two alkanes, which it binds too weakly or not at all. In rev-vdW-DF2, 7 differences between them of over 0.2 eV (0.61 on average) were 25% off, and 100% had the right sign. So rev-vdW-DF2 missed our pass mark (0.2 eV and 25%, with differences under 50% off and 85% right in sign). Trends between faces are barely tested. No measured case had a halogen, a precursor or a large ligand, or was on Mo or a compound.", "In all 26 whole reactions that were checked against tabulated enthalpies (of metal halides, carbonyls and RuO₄), all four methods put the way from the gaseous precursor to the film too far uphill, by a mean 1.6 to 1.9 eV a molecule (47% to 57% of the mean size). Their spread doesn't show this error, and how it's shared among the steps is unknown.", "That check is of clean faces. Among spectators only two values were checked, water's binding among O on Ru and CO's barrier to burning among O on Rh (with 0.44 of a layer, against the measured 0.5), and the mean absolute error was 0.18 eV (20% of the mean size) in rev-vdW-DF2, 0.33 (37%) in r²SCAN+rVV10, 0.18 (21%) in optB88-vdW and 0.27 (30%) in RPBE. These are too few for a pass.", "A lower arrangement may exist. A fragment that is no step's reactant has seldom had such a start.", "Of 161 random states and tops on covered faces, a search twice as long from another seed found one lower by over 0.1 eV for 29 (18%), by 1.12 eV at most, and only a higher one for 25. It found one for 1 of the 2 that had none.", "In 14 random cases with no spin in the narrower cells, VASP's r²SCAN+rVV10 gave the saddles' heights over their two ends within 0.008 eV of this program's on average (1.0% of their mean size), and 0.04 eV at worst."], "search": "The learned potential PET-MAD relaxed 56 starts, and then 48 changes to the lowest. The starts brought the free molecule down onto the layer or into a hole in it, or took its poses from the clean face, so a lower form may lie behind a barrier. Some were set aside, as it broke up (5 starts). Another learned potential relaxed the lowest again. DFT relaxed 5 of the proposed structures.", "reaction": "Al(C2H5)3(g) → Al(C2H5)3*", "its_energy_eV": {"covered": {"rev-vdW-DF2": -0.64, "r²SCAN+rVV10": -0.7, "optB88-vdW": -0.83, "signs": "differ, but only by RPBE's"}, "clean": {"rev-vdW-DF2": -1.42, "r²SCAN+rVV10": -1.61, "optB88-vdW": -1.39, "RPBE": -0.05}}, "rise_from_the_clean_face_eV": {"rev-vdW-DF2": 0.78, "r²SCAN+rVV10": 0.9, "optB88-vdW": 0.56, "signs": "agree"}, "entrance": {"about": "A rough estimate of what it costs to get through the layer. PET-MAD pressed the molecule through the layer onto the slab and lifted it off in several ways, and DFT relaxed only the highest point of the lowest one or two, with the height of its centre held and springs that keep its bonds from stretching far, which can raise it. A point whose layer then moved by over 0.8 Å is passed over, so the easiest way in may be lower. It lay 2.7 Å from the slab. That is no saddle, it includes any rearranging of the layer, and the factor has no entropy. The layer moved by up to 0.6 Å in that relaxation, so a point further in may lie higher.", "above_the_free_molecule_eV": {"rev-vdW-DF2": 0.16, "r²SCAN+rVV10": 0.08, "optB88-vdW": 0.07, "RPBE": 2.33, "range": "2.26 eV, 342% of their mean size (0.09 eV without RPBE)", "signs": "agree"}, "°C": [200, 300, 400], "log10_Boltzmann_factor": {"rev-vdW-DF2": [-1.7, -1.4, -1.2], "r²SCAN+rVV10": [-0.9, -0.7, -0.6], "optB88-vdW": [-0.7, -0.6, -0.5], "RPBE": [-24.8, -20.5, -17.4], "range": [24.1, 19.9, 16.9], "range_without_RPBE": [1.0, 0.8, 0.7]}}, "in_rev-vdW-DF2": {"bonded": "it lies clear of the slab; Al to a spectator's I", "bonded_on_the_clean_face": "Al to 2 Al and 1 Ta; C to 1 Al (×2)", "bonds_to_the_slab_Å": "none, and the nearest contact is 4.02 Å", "own_bonds_Å": {"Al1–C2": 1.98, "C2–C5": 1.54, "Al1–C9": 1.99, "C9–C12": 1.53, "Al1–C16": 1.99, "C16–C19": 1.53}, "bader_charge_e": -0.05, "bader_charges_e": {"Al1": 2.21, "C2": -0.65, "C5": 0.03, "C9": -0.64, "C12": 0.03, "C16": -0.65, "C19": 0.04}, "work_function_eV": {"the_layer_alone": 5.07, "with_it": 5.28}, "wavenumbers_cm-1": "32 39 42 56 67 73 86 96 105 116 123 135 192 209 234 260 296 299 462 524 536 608 612 628 884 887 903 923 929 934 984 991 994 1151 1158 1163 1208 1210 1214 1354 1361 1363 1391 1391 1393 1437 1444 1445 1452 1452 1454 2876 2877 2896 2903 2907 2911 2915 2926 2933 2942 2957 2966 2971 2977 2983", "to_the_nearest_spectators_Å": ["Al1–I(l) 3.05", "H11–I(l) 3.03", "H21–I(l) 3.24"], "structure_Å": "Al1 0.00 0.00 5.36; C2 -0.82 -1.80 5.29; H3 -1.81 -1.75 4.80; H4 -1.03 -2.12 6.33; C5 0.07 -2.85 4.60; H6 1.06 -2.93 5.08; H7 0.25 -2.58 3.54; H8 -0.37 -3.86 4.60; C9 1.99 0.08 5.27; H10 2.33 -0.22 6.29; H11 2.37 -0.73 4.62; C12 2.63 1.42 4.90; H13 2.31 2.22 5.57; H14 3.74 1.39 4.93; H15 2.35 1.73 3.88; C16 -0.95 1.56 6.14; H17 -0.51 2.50 5.74; H18 -0.65 1.56 7.21; C19 -2.48 1.59 6.02; H20 -2.92 2.44 6.58; H21 -2.80 1.68 4.98; H22 -2.93 0.67 6.42; I(l) -0.60 0.97 2.53; I(l) 2.83 -0.67 1.62; I(l) -4.46 0.30 2.55"}, "notes": ["Al(C2H5)3* is bound differently on the clean face (Al to 2 Al and 1 Ta; C to 1 Al (×2)), so the two faces' values are of unlike states."], "doubts": ["Some of these results are doubtful; see the notes after them."], "notes_on_the_results": {"doubts": ["In rev-vdW-DF2 1 of 5 starts of Al(C2H5)3* didn't stay as they were. The lowest of those became Al(C2H5)* + 2 C2H5*, 0.45 eV above the given state, which may be short-lived.", "In rev-vdW-DF2 1 of 5 starts of Al(C2H5)3* on the clean face didn't stay as they were. The lowest of those became Al(C2H5)2* + C2H5*, 0.01 eV above the given state, which may be short-lived.", "On PET-MAD 37 of 112 starts of Al(C2H5)3* on the clean face broke up, so it may split as it lands. Its state is only the lowest that stayed whole."]}, "run_times": ["a search for a fragment's layers with the learned potential PET-MAD (102 atoms): 1,970 s on 16 vCPUs (AMD EPYC).", "anneals by molecular dynamics, and relaxations with a learned potential, and not DFT (91 atoms): 114 s on one shared H100.", "relaxations with a learned potential, and not DFT, 2 runs (91 to 113 atoms): 2 s each on one shared H100.", "rev-vdW-DF2 relaxation of a slab in our DFT code, 9 runs (91 to 113 atoms): 74 to 742 s each on 16 vCPUs (AMD EPYC, Intel Xeon).", "rev-vdW-DF2 single point on a slab in our DFT code, with a search for lower electronic states, 7 runs (91 to 113 atoms): 26 to 396 s each on 16 vCPUs (AMD EPYC, Intel Xeon).", "a search for a fragment's poses with the learned potential PET-MAD (106 atoms): 1,658 s on 16 vCPUs (AMD EPYC).", "a search for a fragment's poses among spectators with the learned potential PET-MAD (113 atoms): 1,532 s on 16 vCPUs (Intel Xeon).", "r²SCAN+rVV10 single point on a slab in our DFT code, with a search for lower electronic states, 4 runs (91 to 113 atoms): 212 to 495 s each on 16 vCPUs (AMD EPYC, Intel Xeon).", "optB88-vdW single point on a slab in our DFT code, with a search for lower electronic states, 4 runs (91 to 113 atoms): 59 to 256 s each on 16 vCPUs (AMD EPYC, Intel Xeon).", "RPBE single point on a slab in our DFT code, with a search for lower electronic states, 4 runs (91 to 113 atoms): 111 to 190 s each on 16 vCPUs (Intel Xeon).", "rev-vdW-DF2 force constants of an adsorbate by finite differences in our DFT code, 4 runs (113 atoms): 789 to 1,325 s each on 16 vCPUs (Intel Xeon).", "rev-vdW-DF2 relaxation with a molecule's height held in our DFT code, with the learned potential PET-MAD choosing the steps, 2 runs (113 atoms): 143 to 220 s each on 16 vCPUs (AMD EPYC, Intel Xeon)."]}